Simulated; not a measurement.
{"formula": "Al4C3", "space_group": "R-3m", "property": "point defect", "of": {"defect": "N on C's site", "site": ["C", "6c", 0, 0, 0.2168]}, "method": {"name": "r²SCAN supercell at one k-point, searched from several starting structures in PBEsol, corrected for its size, and set against HSE06's band edges", "program": "VASP 6.6.1, with our DFT code for the band edges and the permittivity, and pydefect 0.10.1 for the correction", "known_error": "Twenty donors' levels were 0.15 eV from measured ones on average, but the seven deeper than 0.1 eV were 0.4 off and the worst 1.4; formation energies were 0.5 eV off for Schottky and Frenkel pairs, nearly all in halides, and a like calculation of neutral oxygen vacancies was 0.8 eV off."}, "notes": ["Aligned by the mean electrostatic potential, HSE06's valence-band top lies 0.50 eV below r²SCAN's, and its conduction-band bottom 0.04 eV below r²SCAN's, whose gap is 1.70 eV with the supercell's settings. Unless it is said below, a deep level stays put while those edges move, so its depth changes by that edge's shift.", "A DX centre isn't ruled out, since the search has missed that deep state of charge −1 in other such donors. Only the nearest neighbours are listed, so longer bonds may be left out.", "The remaining notes are on the crystal's structure and ground state.", "The gap in r²SCAN is typically 20 to 30% too narrow, by our tests."], "caution": "Some of these results are doubtful; see the notes after them.", "values": {"host_band_gap_eV": 2.16, "stable_charges": [1, 0], "further_charges_may_be_stable": true, "transition_levels": [{"charges": "+1/0", "above_valence_band_eV": 2.14, "below_conduction_band_eV": 0.02, "kind": "shallow donor"}], "formation_energy_with_fermi_level_at_valence_band_top_eV": {"+1": -1.14, "0": 0.99}, "formation_energy_with_fermi_level_in_mid_gap_eV": -0.06, "growth_for_these_energies": {"favours_the_defect": "most", "chemical_potentials_from_elements_at_0_K_eV": {"N": -3.26, "C": -0.51}, "in_equilibrium_with": ["elemental Al", "solid AlN from the Materials Project"]}}, "structure": {"cell": {"a": 3.337, "c": 24.948}, "sites": [["Al", "6c", 0, 0, 0.1301], ["Al", "6c", 0, 0, 0.2935], ["C", "3a", 0, 0, 0], ["C", "6c", 0, 0, 0.2168]], "relaxed_in": "r²SCAN", "starting_structure": "a measured one from the Crystallography Open Database"}, "ground_state": {"method": "r²SCAN", "program": "our DFT code", "energy_above_hull_meV_per_atom": 0, "magnetic_order": "none"}, "notes_on_the_results": {"notes": ["Charges from +1 to −1 were calculated, in a supercell of 63 atoms whose images lie 9.8 Å apart. There, at one k-point, VASP relaxed nine defect structures with PBEsol, and then, with r²SCAN, the best at each charge that the defect held. A relaxation stops, often at its first step in the second functional, once it is predicted to gain under 4 meV more in the first or 8 meV in the second, and that gain is counted. One that runs out of steps may have up to 50 meV left. The size correction (after Kumagai and Oba) uses a static permittivity of 15.3 to 17.1 by axis. Of two sites it is on the one that is lowest at a charge of +1, by 1.68 eV in PBEsol. Its other charges were started only there, and on another site its levels may differ.", "The level (+1/0) is shallow: no deeper state of its electron was found by a search that began in PBEsol, and a hydrogen-like model with a calculated band mass of 0.36 free-electron masses binds it by roughly 0.019 eV.", "At a charge of +1, it has 4 Al at 1.88 to 1.95 Å, where C had 5 Al at 1.91 to 2.16 Å.", "N₂ is taken as no richer than at 1000 K and 1 bar, and all else is at 0 K. With the Fermi level less than 1.14 eV above the valence-band top its energy is below zero, so it would form until it had pushed the Fermi level back."]}, "run_times": {"this_property": ["Our DFT code, r²SCAN single point (7 atoms, 121 k-points): 3 s on 4 vCPUs (AMD EPYC).", "Our DFT code, HSE06 single point with band energies (7 atoms, 121 k-points, bands at 3 k-points): 17 s on 16 vCPUs (AMD EPYC).", "Our DFT code, r²SCAN single point with band energies (7 atoms, 432 k-points, bands at 4 k-points): 2 s on 4 vCPUs (AMD EPYC).", "Our DFT code, r²SCAN DFPT Γ-point phonons, permittivity and Born charges with their ground state (7 atoms, 256 k-points, 256-point k-mesh for the field's response in a reduced basis): 94 s on 16 vCPUs (Intel Xeon).", "pydefect, finite-size charge corrections, 8 runs: 2 to 4 s each on 4 vCPUs, summing to 19 s.", "Its runs, timed or not, include those on the perfect crystal, and any on an element, but not those behind its hull of competing phases."]}}